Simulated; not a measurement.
{"formula": "C42H22N8O2", "space_group": "C2", "property": "relaxed structure and formation energy", "method": {"name": "r²SCAN+rVV10", "program": "dft", "known_error": "On molecular and organic crystals with hydrogen in our tests, none with a Hubbard U, it put 14 formation energies 0.1 eV per atom below their measured enthalpies, and made volumes 5% too small, on average. Its competing phases and elements may have used any of our builds. Put on one zero, their energies agreed within 0.13 meV per atom in nine of ten, but about one magnetic run in fifty ended in another state."}, "notes": ["The hull is built from a list of measured and predicted phases of these elements, in the same method. Most of those were relaxed by a learned potential and then loosely by DFT, which in a few left the potential's cell as it was.", "The formation energy leaves out zero-point energy, which matters with so much hydrogen.", "The cohesive energy is relative to free atoms, and not to free molecules.", "An organic compound can lie far above the hull and still keep, since its bonds change only over high barriers.", "The groups are judged by their atoms' distances, and leave out bonds to metals.", "A label such as C1 counts that element's sites, in the structure's order.", "The formation energy is relative to graphite, H₂ molecules, O₂ molecules and N₂ molecules.", "Our list of phases has no other structure of this formula, so none was compared."], "caution": "Some of these results are doubtful; see the notes after them.", "values": {"formation_energy_eV_per_atom": 0.09, "energy_above_hull_meV_per_atom": 305, "cohesive_energy_eV_per_atom": 5.58, "band_gap_eV": 0.8, "gap_is_direct": true, "least_direct_gap_eV": 0.8, "density_g_per_cm3": 1.4, "volume_Å3_per_atom": 10.78, "magnetic_order": "none", "covalent_groups_of_non_metals_per_formula_unit": {"C22H18O2": 1, "C10H2N4": 2}, "dimensions_of_bonding": 0, "is_polar": true, "nearest_neighbours_Å": {"H–O": 0.98, "C–H": 1.08, "C–N": 1.15, "C–O": 1.35, "C–C": 1.37}, "neighbours": {"C1, C4, C10, C11, C12, C13, C17 and C18": "3 C at 1.38 to 1.50 Å", "C2, C5, C7, C9, C14, C15 and C20": "1 H at 1.08 to 1.09 Å and 2 C at 1.37 to 1.42 Å (C–C–C 119 to 122°)", "C3": "1 O at 1.35 Å and 2 C at 1.39 and 1.42 Å", "C6, C8, C19 and C21": "1 N at 1.15 to 1.16 Å and 1 C at 1.42 Å (N–C–C 176 to 179°)", "C16": "3 H (2 at 1.09 and 1 at 1.10 Å) and 1 C at 1.50 Å", "H1, H3, H4, H5, H6, H7, H8, H9, H10 and H11": "1 C at 1.08 to 1.10 Å", "H2": "1 O at 0.98 Å, facing 1 N at 1.77 Å (O–H···N 174°)", "O": "1 H at 0.98 Å and 1 C at 1.35 Å", "N1, N2, N3 and N4": "1 C at 1.15 to 1.16 Å"}, "lowest_mixture_of_other_formulas": [{"formula": "C", "share_of_atoms": 0.547}, {"formula": "NH3", "space_group": "P2_13", "share_of_atoms": 0.27, "formation_energy_eV_per_atom": -0.365, "structure_is_from": "the Materials Project"}, {"formula": "NH4CH2O2N", "space_group": "Ibam", "share_of_atoms": 0.149, "formation_energy_eV_per_atom": -0.731, "structure_is_from": "the Materials Project"}, {"formula": "C3H6N6", "space_group": "P2_1/c", "share_of_atoms": 0.034, "formation_energy_eV_per_atom": -0.23}], "energy_above_that_mixture_meV_per_atom": 305}, "structure": {"cell": {"a": 26.349, "b": 7.075, "c": 8.709, "beta": 100.78}, "sites": [["C", "4c", 0.0284, 0, 0.0069], ["C", "4c", 0.0425, 0.8363, 0.2647], ["C", "4c", 0.0504, 0.0861, 0.8916], ["C", "4c", 0.0615, 0.9197, 0.1386], ["C", "4c", 0.0754, 0.7771, 0.3968], ["C", "4c", 0.0866, 0.2912, 0.4267], ["C", "4c", 0.0905, 0.4165, 0.169], ["C", "4c", 0.0947, 0.5501, 0.9146], ["C", "4c", 0.1043, 0.0785, 0.896], ["C", "4c", 0.1154, 0.345, 0.3118], ["C", "4c", 0.1163, 0.9259, 0.149], ["C", "4c", 0.1198, 0.4805, 0.0623], ["C", "4c", 0.1298, 0.7915, 0.4113], ["C", "4c", 0.1365, 0.0005, 0.022], ["C", "4c", 0.1492, 0.8611, 0.2865], ["C", "4c", 0.164, 0.7313, 0.5602], ["C", "4c", 0.1698, 0.3329, 0.3481], ["C", "4c", 0.1743, 0.4726, 0.0997], ["C", "4c", 0.1942, 0.2577, 0.4948], ["C", "4c", 0.1991, 0.3967, 0.2414], ["C", "4c", 0.2043, 0.5437, 0.993], ["H", "4c", 0.0013, 0.8213, 0.2571], ["H", "4c", 0.0365, 0.2145, 0.6925], ["H", "4c", 0.0487, 0.4215, 0.1426], ["H", "4c", 0.0598, 0.7177, 0.4933], ["H", "4c", 0.1199, 0.1406, 0.8007], ["H", "4c", 0.1495, 0.604, 0.6084], ["H", "4c", 0.1654, 0.8401, 0.6504], ["H", "4c", 0.178, 1.0003, 0.0277], ["H", "4c", 0.1908, 0.8686, 0.2921], ["H", "4c", 0.2034, 0.7049, 0.5436], ["H", "4c", 0.2407, 0.3897, 0.268], ["O", "4c", 0.0188, 0.182, 0.7786], ["N", "4c", 0.0652, 0.2538, 0.5265], ["N", "4c", 0.0742, 0.6019, 0.7928], ["N", "4c", 0.2132, 0.1978, 0.6155], ["N", "4c", 0.2286, 0.6043, 0.9069]], "relaxed_in": "r²SCAN+rVV10", "before_relaxation": {"source": "a measured one from the Crystallography Open Database", "space_group": "C2", "cell": {"a": 26.469, "b": 7.274, "c": 8.762, "beta": 100.48}, "sites": [["C", "4c", 0.0286, 0, 0.0069], ["C", "4c", 0.0421, 0.8359, 0.2624], ["C", "4c", 0.0506, 0.0854, 0.8949], ["C", "4c", 0.0613, 0.9192, 0.1371], ["C", "4c", 0.0743, 0.7764, 0.3923], ["C", "4c", 0.0867, 0.2868, 0.4251], ["C", "4c", 0.0902, 0.4137, 0.1681], ["C", "4c", 0.0939, 0.5499, 0.914], ["C", "4c", 0.1044, 0.0805, 0.9003], ["C", "4c", 0.1151, 0.3442, 0.309], ["C", "4c", 0.1155, 0.9264, 0.1483], ["C", "4c", 0.1191, 0.4807, 0.063], ["C", "4c", 0.1285, 0.7917, 0.4076], ["C", "4c", 0.1359, 0.0026, 0.0233], ["C", "4c", 0.1479, 0.861, 0.2851], ["C", "4c", 0.1626, 0.7331, 0.5571], ["C", "4c", 0.1691, 0.3352, 0.344], ["C", "4c", 0.1731, 0.4747, 0.099], ["C", "4c", 0.1939, 0.2583, 0.4907], ["C", "4c", 0.198, 0.4003, 0.2386], ["C", "4c", 0.2032, 0.548, 0.9917], ["H", "4c", 0.0061, 0.8215, 0.2552], ["H", "4c", 0.0343, 0.2012, 0.7078], ["H", "4c", 0.0537, 0.4156, 0.1437], ["H", "4c", 0.0603, 0.7235, 0.4744], ["H", "4c", 0.1186, 0.1318, 0.8177], ["H", "4c", 0.1496, 0.6178, 0.5933], ["H", "4c", 0.1625, 0.8286, 0.6359], ["H", "4c", 0.1719, 0.9992, 0.0256], ["H", "4c", 0.1841, 0.8656, 0.2915], ["H", "4c", 0.1977, 0.7147, 0.5391], ["H", "4c", 0.2344, 0.3941, 0.2615], ["O", "4c", 0.0189, 0.1804, 0.782], ["N", "4c", 0.0656, 0.2472, 0.523], ["N", "4c", 0.074, 0.6006, 0.7958], ["N", "4c", 0.2133, 0.1992, 0.6065], ["N", "4c", 0.2272, 0.6089, 0.9083]]}}, "measured": ["Measured at 120 K: a = 26.469 Å, b = 7.274 Å, c = 8.762 Å and β = 100.48° (Imai et al., CrystEngComm, 2009; COD 7200505). The relaxed volume is 3.9% smaller. In the measured cell, the relaxed fractional coordinates put every atom but H within 0.08 Å of its measured place, and every H within 0.19 Å. A measured place of H is often rough, above all where it was found with X-rays, which hardly see H and put it too near the atom that it is bonded to."], "notes_on_the_results": {"notes": ["DFT reaches this structure both by itself and after a learned potential has taken the relaxation's first steps. No distortion of lower symmetry was looked for, except any that an order of spins or orbitals brings, so the crystal may be unstable against one.", "The strongest bonds, judged by their lengths, form separate C₂₂H₁₈O₂ and C₁₀H₂N₄ groups, and the shortest contact between those is H–N at 1.77 Å. Between atoms other than H it is O–N at 2.75 Å.", "No moments survive from a start with parallel spins.", "The band gap is direct, at Γ.", "In our tests on crystals of molecules, so narrow a gap in r²SCAN+rVV10 was typically 25 to 40% narrower than HSE06's, which may itself be too narrow."]}, "run_times": {"relaxation_and_ground_state": ["The learned potential PET-MAD, first guess at the structure, which DFT may not use (74 atoms): 52 s on 4 vCPUs (AMD EPYC).", "r²SCAN+rVV10 single point, 2 runs (74 atoms, 15 k-points, spin-polarised): 50 to 53 s each on 16 vCPUs (Intel Xeon).", "r²SCAN+rVV10 relaxation, 5 runs (74 atoms): from 17 s (15 k-points, 2 steps) to 89 s (64 k-points, 2 steps) on 16 vCPUs, summing to 4.4 min.", "r²SCAN+rVV10 single point with band energies, 2 runs (74 atoms, 36 k-points): 30 s (bands at 13 k-points) and 56 s (bands at 62 k-points) on 16 vCPUs (AMD EPYC).", "Together these used 2.1 vCPU-hours."]}}